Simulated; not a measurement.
{"formula": "Y3Ir3Ga", "space_group": "Cmcm", "property": "plasma frequency and Fermi velocity", "method": {"name": "r²SCAN", "program": "The DFT code and BoltzTraP2 26.3.1", "known_error": "In our tests on 28 metals, its plasma frequencies missed the measured ones by 13% in the median and were mostly too high, most of all in the magnets Fe and FeSn, at 1.7 and 2.6 times the measured."}, "notes": ["BoltzTraP2 interpolated the bands from 2320 irreducible k-points. The sums over the Fermi surface are at 300 K, without spin–orbit coupling. The plasma frequency is Drude's, unscreened. All electrons are taken to have one mean free path λ, which isn't calculated. Correlations that make electrons heavier are left out."], "values": {"plasma_frequency_eV": 2.83, "rms_fermi_velocity_1e5_m_per_s": 3.44, "resistivity_times_mean_free_path_1e-16_ohm_m2": 22.9, "lowest_plasma_frequency_eV": 1.9, "highest_plasma_frequency_eV": 3.88, "resistivity_times_mean_free_path_along_best_axis_1e-16_ohm_m2": 13.6, "resistivity_times_mean_free_path_along_worst_axis_1e-16_ohm_m2": 44.0}, "structure": {"cell": {"a": 4.114, "b": 10.236, "c": 13.711}, "sites": [["Y", "4c", 0, 0.0146, 0.25], ["Y", "8f", 0, 0.2956, 0.1059], ["Ir", "4c", 0, 0.7304, 0.25], ["Ir", "8f", 0, 0.4139, 0.5884], ["Ga", "4a", 0, 0, 0]], "relaxed_in": "r²SCAN", "starting_structure": "a calculated one from the Alexandria database"}, "ground_state": {"method": "r²SCAN", "program": "dft", "energy_above_hull_meV_per_atom": 8, "magnetic_order": "none"}, "notes_on_the_results": {"notes": ["The plasma frequency is 3.88 eV along a, 2.33 along c and 1.90 along b, with a root mean square of 2.83. On their own k-mesh, these sums have 0.54 states per eV and atom at the Fermi level.", "The resistivity times λ is 13.6 × 10⁻¹⁶ Ω m² along a, 28.9 along c and 44.0 along b, with a harmonic mean of 22.9."]}, "run_times": {"this_property": ["r²SCAN single point with band energies, 11 runs (14 atoms, 160 k-points): from 12 s (bands at 60 k-points) to 52 s (bands at 949 k-points) on 16 vCPUs (AMD EPYC), summing to 6.3 min.", "BoltzTraP2, band interpolation and Boltzmann transport, 5 runs (14 atoms, 10 bands): from 3 s (60 irreducible k-points) to 30 s (2,320 irreducible k-points) on 4 vCPUs (AMD EPYC), summing to 47 s.", "Together these used 1.7 vCPU-hours."]}}